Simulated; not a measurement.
{"formula": "BaLaCu10", "space_group": "Pmmm", "property": "electric field gradients and quadrupole couplings", "method": {"name": "r²SCAN", "program": "dft", "known_error": "In our tests on 74 crystals, 83 quadrupole couplings of various elements lay typically 10% from the measured ones, and within 25% four times in five, though small ones can be far off."}, "notes": ["The gradients are for atoms at rest. Vzz is the tensor's principal value of largest size. A coupling is the size of eQVzz/h, for the isotope's tabulated quadrupole moment Q (Stone, IAEA, INDC(NDS)-0833, 2021). A site's number counts its element's sites in the structure's order."], "caution": "Some of these results are doubtful; see the notes after them.", "values": {"sites": {"Ba": {"Vzz_1e21_V_per_m2": 16.1, "asymmetry": 0.09, "isotope": "137Ba", "quadrupole_coupling_size_MHz": 91.8, "highest_NQR_line_MHz": 46.0}, "La": {"Vzz_1e21_V_per_m2": 12.9, "asymmetry": 0.08, "isotope": "139La", "quadrupole_coupling_size_MHz": 64.4, "highest_NQR_line_MHz": 13.8}, "Cu1": {"Vzz_1e21_V_per_m2": 4.45, "asymmetry": 0.48, "Vzz_axis": "along b", "isotope": "63Cu", "quadrupole_coupling_size_MHz": 23.7, "highest_NQR_line_MHz": 12.3}, "Cu2": {"Vzz_1e21_V_per_m2": 6.62, "asymmetry": 0.34, "Vzz_axis": "along b", "isotope": "63Cu", "quadrupole_coupling_size_MHz": 35.2, "highest_NQR_line_MHz": 17.9}, "Cu3": {"Vzz_1e21_V_per_m2": -2.85, "asymmetry": 0.25, "Vzz_axis": "along a", "isotope": "63Cu", "quadrupole_coupling_size_MHz": 15.2, "highest_NQR_line_MHz": 7.66}, "Cu4": {"Vzz_1e21_V_per_m2": -2.84, "asymmetry": 0.18, "Vzz_axis": "along a", "isotope": "63Cu", "quadrupole_coupling_size_MHz": 15.1, "highest_NQR_line_MHz": 7.6}, "Cu5": {"Vzz_1e21_V_per_m2": 6.05, "asymmetry": 0.37, "Vzz_axis": "at 89° to its shortest bond (to Cu)", "isotope": "63Cu", "quadrupole_coupling_size_MHz": 32.2, "highest_NQR_line_MHz": 16.5}}}, "structure": {"cell": {"a": 3.996, "b": 5.294, "c": 9.133}, "sites": [["Ba", "1a", 0, 0, 0], ["La", "1g", 0, 0.5, 0.5], ["Cu", "1d", 0.5, 0, 0.5], ["Cu", "1f", 0.5, 0.5, 0], ["Cu", "2q", 0, 0, 0.3386], ["Cu", "2r", 0, 0.5, 0.1729], ["Cu", "4v", 0.5, 0.2575, 0.2611]], "relaxed_in": "r²SCAN", "starting_structure": "a calculated one from the Alexandria database"}, "ground_state": {"method": "r²SCAN", "program": "dft", "energy_above_hull_meV_per_atom": 40, "magnetic_order": "none"}, "notes_on_the_results": {"notes": ["By Löwdin's projections, Cu1's d orbitals hold 9.76 electrons, and dxy + dx²−y² − (dxz + dyz)/2 − dz² is 0.00, with z along the axis of Vzz; Cu2's d orbitals hold 9.78 electrons, and dxy + dx²−y² − (dxz + dyz)/2 − dz² is −0.01, with z along the axis of Vzz; Cu5's d orbitals hold 9.77 electrons, and dxy + dx²−y² − (dxz + dyz)/2 − dz² is 0.00, with z along the axis of Vzz. These counts move charge from anions to cations, so they compare only between sites with like neighbours, and to about 0.03 electron. A positive imbalance makes Vzz more positive, but uneven p orbitals, which aren't counted, often outweigh it.", "At Ba and La, a coarser mesh of k-points may change the gradient by up to a quarter, or by 0.04 × 10²¹ V/m² where it is small."]}, "run_times": {"this_property": ["r²SCAN single point with electric field gradients (12 atoms, 960 k-points): 41 s on 16 vCPUs (AMD EPYC).", "r²SCAN single point with electric field gradients (12 atoms, 448 k-points): 54 s on 4 vCPUs (AMD EPYC).", "r²SCAN single point (12 atoms, 448 k-points): 78 s on 4 vCPUs (AMD EPYC).", "Together these used 20 vCPU-minutes."]}}